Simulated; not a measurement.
{"formula": "Pd2CuGa8", "space_group": "C2/m", "property": "Bader charges", "method": {"name": "r²SCAN, with Bader's analysis of the density", "program": "our DFT code", "known_error": "In our tests on over 100 crystals, our DFT code's and VASP's mean charges of an element differed by 0.01 e in the median, and by about 0.3 e at most, in perchlorates, where our DFT code's match a calculation with all the electrons."}, "notes": ["Sites are numbered by element in the order of the structure's list, and are given only where an element's atoms differ by 0.05 e or more.", "A Bader charge is not an oxidation state: in a salt it's usually smaller, and in an alloy it also counts how the atoms share the space.", "Our own script averages the atoms' charges, and gives any maximum of the density on a bond between two like atoms of a non-metal or metalloid to those atoms.", "Electrons between the atoms, as in an electride, count as an atom's unless the density has a maximum there."], "values": {"mean_charges_e": {"Pd": -0.8, "Cu": -0.14, "Ga": 0.22}, "charges_of_unlike_sites_e": {"Ga1": 0.19, "Ga2": 0.01, "Ga3": 0.37, "Ga4": 0.3}, "mean_basin_volumes_Å3": {"Pd": 19.6, "Cu": 13.0, "Ga": 16.8}}, "structure": {"cell": {"a": 12.238, "b": 4.275, "c": 9.164, "beta": 128.8}, "sites": [["Pd", "4i", 0.0724, 0, 0.7872], ["Cu", "2a", 0, 0, 0], ["Ga", "4i", 0.1412, 0, 0.5848], ["Ga", "4i", 0.1999, 0, 0.3625], ["Ga", "4i", 0.2759, 0, 0.1484], ["Ga", "4i", 0.4966, 0, 0.8514]], "relaxed_in": "r²SCAN", "starting_structure": "a calculated one from the Alexandria database"}, "ground_state": {"method": "r²SCAN", "program": "our DFT code", "energy_above_hull_meV_per_atom": 59, "magnetic_order": "none"}, "run_times": {"this_property": ["Our DFT code, r²SCAN single point with Bader charges (11 atoms, 480 k-points): 21 s on 16 vCPUs (AMD EPYC)."]}}